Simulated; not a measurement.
{"formula": "Ag5PS4Br2", "space_group": "Amm2", "property": "Bader charges", "method": {"name": "r²SCAN, with Bader's analysis of the density", "program": "our DFT code", "known_error": "In our tests on over 100 crystals, our DFT code's and VASP's mean charges of an element differed by 0.01 e in the median, and by about 0.3 e at most, in perchlorates, where our DFT code's match a calculation with all the electrons."}, "notes": ["A Bader charge is not an oxidation state: in a salt it's usually smaller, and in an alloy it also counts how the atoms share the space.", "Our own script averages the atoms' charges, and gives any maximum of the density on a bond between two like atoms of a non-metal or metalloid to those atoms.", "The remaining notes are on the crystal's structure and ground state.", "r²SCAN puts Cu's and Ag's filled d levels too high, so such a compound's gap is typically 0.6 to 1.1 eV too narrow, and can close."], "values": {"mean_charges_e": {"Ag": 0.48, "P": 1.38, "S": -0.68, "Br": -0.53}, "mean_basin_volumes_Å3": {"Ag": 20.7, "P": 11.0, "S": 24.0, "Br": 29.9}}, "structure": {"cell": {"a": 7.507, "b": 11.288, "c": 6.387}, "sites": [["Ag", "2a", 0, 0, 0], ["Ag", "8f", 0.2892, 0.1922, 0.4365], ["P", "2b", 0.5, 0, 0.0388], ["S", "4c", 0.2761, 0, 0.2288], ["S", "4e", 0.5, 0.1447, 0.8403], ["Br", "4d", 0, 0.1693, 0.6883]], "relaxed_in": "r²SCAN", "starting_structure": "a calculated one, made by putting other elements into a structure from the Materials Project or the Crystallography Open Database and relaxing it with the learned potential PET-OMat"}, "ground_state": {"method": "r²SCAN", "program": "our DFT code", "energy_above_hull_meV_per_atom": 0, "magnetic_order": "none"}, "run_times": {"this_property": ["Our DFT code, r²SCAN single point with Bader charges (12 atoms, 144 k-points): 49 s on 4 vCPUs (Intel Xeon)."]}}